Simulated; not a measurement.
{"formula": "ZnSnSbP", "space_group": "I2_12_12_1", "property": "band gap under pressure", "method": {"name": "r²SCAN+rVV10, from cells of slightly less and more volume with the shape and atoms relaxed, at 0 K", "program": "dft", "known_error": "In our tests of r²SCAN on nine mostly stiff crystals without moments, the gap's dE/d ln V was on average 1.0 eV from the measured one and its dE/dP 7 meV per GPa, though a soft crystal's error per GPa can be many times that."}, "notes": ["The remaining notes are on the crystal's structure and ground state.", "The ground state's two gaps alone don't show whether spin–orbit coupling has inverted the bands.", "With spin–orbit coupling a gap in r²SCAN+rVV10 is usually too narrow, unless the bands are inverted, so it needn't be nearer the real one than the gap without."], "caution": "Some of these results are doubtful; see the notes after them.", "structure": {"cell": {"a": 5.919, "b": 5.958, "c": 12.005}, "sites": [["Zn", "4c", 0, 0.25, 0.1041], ["Sn", "4c", 0, 0.25, 0.6178], ["Sb", "4a", 0.2104, 0, 0.25], ["P", "4b", 0.25, 0.487, 0]], "relaxed_in": "r²SCAN+rVV10", "starting_structure": "a calculated one from the Open Quantum Materials Database"}, "values": {"gap_slope_with_pressure_meV_per_GPa": 45.0, "gap_slope_with_log_volume_eV": -2.73, "least_direct_gap_slope_with_log_volume_eV": -2.73, "hydrostatic_bulk_modulus_GPa": 60.6}, "ground_state": {"method": "r²SCAN+rVV10", "program": "dft", "energy_above_hull_meV_per_atom": 56, "band_gap_eV": 0.16, "band_gap_with_spin_orbit_eV": 0.06, "magnetic_order": "none"}, "notes_on_the_results": {"notes": ["With 1% less and more volume (steps of 0.01 in ln V), and the shape and atoms relaxed, the pressure changes by +0.62 and −0.59 GPa, which is a bulk modulus of 60.6 GPa. Each 1% of volume changes a by 0.34%, b by 0.33% and c by 0.33%.", "The r²SCAN+rVV10 gap changes by +27 meV when squeezed and by −28 meV when stretched, so dE/d ln V is −2.73 eV and dE/dP is 45.0 meV per GPa.", "The gap stays direct, so the least direct gap has nearly the same slope.", "Spin–orbit coupling more than halves the gap in r²SCAN+rVV10, so these values, which leave it out, may be far off.", "The remaining notes are on the crystal's structure and ground state.", "In r²SCAN+rVV10, a gap as narrow as this crystal's is often half the real one, or less."]}, "run_times": {"this_property": ["r²SCAN+rVV10 relaxation in a fixed cell, 6 runs (8 atoms, 200 k-points): from 7 s (1 step) to 15 s (5 steps) on 16 vCPUs (AMD EPYC), summing to 74 s.", "r²SCAN+rVV10 single point with band energies, 3 runs (8 atoms, bands at 115 k-points): from 10 s (120 k-points) to 12 s (128 k-points) on 16 vCPUs (AMD EPYC), summing to 33 s.", "Together these used 29 vCPU-minutes."]}}